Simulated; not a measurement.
{"formula": "Bi4Ir6O19", "space_group": "I23", "property": "relaxed structure and formation energy", "method": {"name": "r²SCAN", "program": "The DFT code, and the DFT code for spin–orbit coupling, in r²SCAN's locally collinear form", "known_error": "On oxides and halides in our tests, it missed measured formation enthalpies by 0.07 eV per atom and volumes by 1% on average. Its competing phases and elements may have used any of our builds. Put on one zero, their energies agreed within 0.13 meV per atom in nine of ten, but about one magnetic run in fifty ended in another state."}, "notes": ["A learned potential took the relaxation's first steps, and DFT finished it. No distortion of lower symmetry was looked for, except any that an order of spins or orbitals brings, so the crystal may be unstable against one.", "The values with spin–orbit coupling rest on a further run, with no atom moved and the spins started along c. All the others leave it out. In our tests on four compounds of Pb, formation energies lay 0.12 eV per atom below measured enthalpies on average without the coupling, and 0.03 below with it.", "The hull is built from a list of measured and predicted phases of these elements, in the same method. Most of those were relaxed by a learned potential and then loosely by DFT, which in a few left the potential's cell as it was.", "In our tests the cohesive energies of 22 transition metals missed by 0.4 eV per atom on average, and a compound carries its elements' errors in proportion.", "Without spin–orbit coupling, which lowers free atoms of Tl, Pb, Bi and Po, the cohesive energy is too high.", "The states at the Fermi level are averaged over about 0.1 eV.", "A label such as O1 counts that element's sites, in the structure's order.", "The formation energy is relative to rhombohedral Bi, fcc Ir and O₂ molecules.", "Our list of phases has no other structure of this formula, so none was compared.", "Without a U, r²SCAN can turn an insulating oxide or halide with moments into a metal.", "The magnetic orders were compared without spin–orbit coupling, which is strong on Ir, and can change which is lowest.", "r²SCAN can give a metal moments that are too large, or that the real one lacks, and can choose the wrong order."], "structure": {"cell": {"a": 8.994}, "sites": [["Bi", "8c", 0.1531, 0.1531, 0.1531], ["Ir", "12e", 0.1488, 0.5, 0], ["O", "2a", 0, 0, 0], ["O", "12d", 0.3256, 0, 0], ["O", "24f", 0.0116, 0.2834, 0.6662]], "relaxed_in": "r²SCAN", "before_relaxation": {"source": "a calculated one from the Alexandria database", "space_group": "I23", "cell": {"a": 9.117}, "sites": [["Bi", "8c", 0.1515, 0.1515, 0.1515], ["Ir", "12e", 0.1532, 0.5, 0], ["O", "2a", 0, 0, 0], ["O", "12d", 0.3294, 0, 0], ["O", "24f", 0.0038, 0.2846, 0.6679]]}}, "values": {"formation_energy_eV_per_atom": -0.959, "energy_above_hull_meV_per_atom": 99, "cohesive_energy_eV_per_atom": 4.61, "band_gap_eV": 0.0, "states_at_fermi_level_per_eV_per_atom": 0.21, "unenhanced_sommerfeld_coefficient_mJ_per_K2_per_mol_of_atoms": 0.49, "density_g_per_cm3": 10.47, "volume_Å3_per_atom": 12.55, "magnetic_order": "ferrimagnetic", "kind_of_order_is_decided_in_this_method": null, "net_moment_μB_per_formula_unit": 1.67, "formation_energy_with_spin_orbit_eV_per_atom": -0.915, "band_gap_with_spin_orbit_eV": 0.0, "states_at_fermi_level_with_spin_orbit_per_eV_per_atom": 0.27, "dimensions_of_bonding": 3, "is_polar": false, "nearest_neighbours_Å": {"Ir–O": 1.93, "Bi–O": 2.39}, "neighbours": {"Bi": "7 O (1 at 2.39 and 6 at 2.49 Å)", "Ir": "6 O (2 at 1.93, 2 at 1.96 and 2 at 2.06 Å) and 1 Ir at 2.68 Å [IrO₆ octahedron, angles 79 to 102°]", "O1": "4 Bi at 2.39 Å", "O2": "2 Ir at 2.06 Å (81° apart) and 2 Bi at 2.49 Å", "O3": "2 Ir at 1.93 and 1.96 Å (124° apart) and 1 Bi at 2.49 Å"}, "shortest_distances_of_other_pairs_Å": {"Bi–Ir": 3.41, "Bi–Bi": 3.89}, "lowest_mixture_of_other_formulas": [{"formula": "Bi3Ir3O11", "space_group": "Pn-3", "share_of_atoms": 0.782, "formation_energy_eV_per_atom": -1.102, "structure_is_from": "the Materials Project"}, {"formula": "IrO2", "space_group": "P4_2/mnm", "share_of_atoms": 0.207, "formation_energy_eV_per_atom": -0.949, "structure_is_from": "the Materials Project"}, {"formula": "O2", "space_group": "C2/m", "share_of_atoms": 0.011, "formation_energy_eV_per_atom": -0.028, "structure_is_from": "the Materials Project"}], "energy_above_that_mixture_meV_per_atom": 99}, "notes_on_the_results": {"notes": ["Through its 7 O, Bi shares edges with 3 Bi and 3 Ir, and corners with 6 Ir. Through its 6 O, Ir shares edges with 2 Bi and 1 Ir, and corners with 4 Bi and 4 Ir (Ir–O–Ir 124°).", "The run with the coupling was started afresh, and also from larger moments. The starts ended within 0.1 meV per atom of each other, and the first is given.", "With spin–orbit coupling, Ir's spin density can point many ways within each atom, and r²SCAN has no unique form for that. The run with it takes the locally collinear form, which follows the spin's direction at each point. The gap and Ir's spin can depend strongly on that choice, and on the code. The projected form, which is the DFT code's default and takes only the spin along one axis, tends to give narrower gaps, and the multicollinear form wider ones. None is known to be the most accurate. We haven't tested this form's energies or densities of states against another code."]}, "run_times": {"relaxation_and_ground_state": ["The learned potential PET-MAD, first guess at the structure, which DFT may not use (29 atoms): 14 s on 4 vCPUs (AMD EPYC).", "r²SCAN single point, 4 runs (29 atoms): from 14 s (3×3×3 k-mesh, spin-polarised) to 58 s (4×4×4 k-mesh, spin-polarised, light settings) on 4 vCPUs, summing to 2.2 min.", "r²SCAN single point, 4 runs (spin-polarised): from 19 s (29 atoms, 256 k-points) to 27 s (58 atoms, 32 k-points, light settings) on 16 vCPUs, summing to 90 s.", "r²SCAN single point (29 atoms, 256 k-points, spin-polarised): 5 s on one H100 GPU.", "r²SCAN relaxation, 3 runs (spin-polarised): from 27 s (29 atoms, 5×5×5 k-mesh, 7 steps) to 3.5 min (58 atoms, 63 k-points, 8 steps) on 16 vCPUs, summing to 6.5 min.", "r²SCAN single point, 5 runs (spin-polarised): from 20 s (29 atoms, 4×4×4 k-mesh, light settings) to 15 min (58 atoms, 128 k-points) on 16 vCPUs, summing to 28 min.", "r²SCAN single point (29 atoms, 4×4×4 k-mesh, spin-polarised, light settings): 1.9 min on 4 vCPUs (AMD EPYC 9R45).", "r²SCAN single point (29 atoms, 4×4×4 k-mesh, spin-polarised, light settings): 16 s on one H100 GPU.", "r²SCAN single point with band energies (29 atoms, 256 k-points, bands at 102 k-points, spin-polarised): 2.0 min on 16 vCPUs (AMD EPYC).", "r²SCAN single point (29 atoms, 4×4×4 k-mesh, with the density of states on a finer mesh, spin-polarised): 4.7 min on 16 vCPUs (Intel Xeon).", "r²SCAN+SOC single point, 2 runs (29 atoms, 4×4×4 k-mesh, with the density of states on a finer mesh): 6.2 to 7.7 min each on 16 vCPUs (Intel Xeon).", "Together these used 15 vCPU-hours and 21 s of an H100."]}}